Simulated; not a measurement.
{"formula": "Ra3CaF8", "space_group": "I4/mmm", "property": "band gap", "method": {"name": "HSE06, without phonons or spin–orbit coupling, but for the values that name the coupling", "program": "dft"}, "notes": ["The change that spin–orbit coupling makes to the gap is from HSE06 made self-consistent with it.", "Coordinates of k are in the reciprocal axes of the conventional cell.", "The remaining notes are on the crystal's structure and ground state.", "Nearly all the compounds of Ra from which the hull is built are copies of like elements' compounds, so a missing competing phase is likelier than usual."], "values": {"band_gap_eV": 7.72, "gap_type": "indirect", "valence_top_at": "zone-boundary point k = (0.5, 0.5, 0)", "conduction_bottom_at": "Γ", "least_direct_gap_eV": 7.92, "least_direct_gap_at": "Γ", "band_gap_with_spin_orbit_eV": 7.55, "least_direct_gap_with_spin_orbit_eV": 7.66}, "structure": {"cell": {"a": 6.169, "c": 12.247}, "sites": [["Ra", "2a", 0, 0, 0], ["Ra", "4d", 0, 0.5, 0.25], ["Ca", "2b", 0, 0, 0.5], ["F", "16m", 0.2302, 0.2302, 0.3838]], "relaxed_in": "r²SCAN", "starting_structure": "a guess, made by putting other elements into another crystal's structure, with its cell estimated from like compounds, by learned potentials and a fit to DFT's volumes"}, "ground_state": {"method": "r²SCAN", "program": "dft", "energy_above_hull_meV_per_atom": 54, "band_gap_eV": 6.4, "band_gap_with_spin_orbit_eV": 6.28, "magnetic_order": "none"}, "notes_on_the_results": {"on_the_method": {"known_error": "In our tests on 19 halides to which it gave over 6 eV, HSE06 was 2 eV narrower than the measured gap on average."}}, "run_times": {"this_property": ["HSE06 single point with band energies, 2 runs (12 atoms): 12 s (16 k-points, bands at 1 k-point) and 21 s (3×3×3 k-mesh, bands at 5 k-points) on 16 vCPUs (Intel Xeon).", "HSE06+SOC single point with band energies (12 atoms, 16 k-points, bands at 1 k-point): 4.0 min on 32 vCPUs (Intel Xeon).", "Together these used 2.3 vCPU-hours."]}}